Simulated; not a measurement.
{"formula": "Ge3Si13", "space_group": "P1", "property": "vacancy", "of": {"defect": "Ge vacancy", "site": ["Ge", "1a", 0.0032, 0.497, 0.2536], "ends_as": "Si on Ge's site beside a vacancy of Si", "charge": 0}, "method": {"name": "r²SCAN supercell, relaxed in a fixed cell", "program": "dft", "known_error": "In 25 pure metals the vacancy's energy was 0.3 eV from the measured one on average and up to 1.1 eV off, and five vacancies other than O's in compounds with a gap were 0.2 to 1.1 eV too low; no alloy or metallic compound was checked, and of magnetic compounds only two oxides, whose O vacancies were 0.3 and 0.9 eV too high."}, "notes": ["It is in a supercell of 96 atoms that repeats every 12.3 Å.", "Only the neutral defect was calculated, though in a crystal with a gap a charged one may cost less.", "An element's sites are numbered in the order in which the structure lists them."], "caution": "Some of these results are doubtful; see the notes after them.", "values": {"formation_energy_with_its_atom_put_in_its_element_eV": 3.59, "the_same_with_no_atom_moved_eV": 4.15, "element_as": "Ge (space group Fd-3m)", "change_of_net_moment_muB": 0.0}, "structure": {"cell": {"a": 6.714, "b": 8.667, "c": 12.257, "alpha": 106.43, "beta": 90, "gamma": 104.97}, "sites": [["Ge", "1a", 0, 0, 0], ["Ge", "1a", 0.0032, 0.497, 0.2536], ["Ge", "1a", 0.1283, 0.8701, 0.1274], ["Ge", "1a", 0.1905, 0.0639, 0.3193], ["Ge", "1a", 0.3793, 0.6246, 0.8759], ["Ge", "1a", 0.8143, 0.4341, 0.9385], ["Si", "1a", 0.0653, 0.1853, 0.6891], ["Si", "1a", 0.0655, 0.6875, 0.4431], ["Si", "1a", 0.13, 0.3708, 0.8758], ["Si", "1a", 0.1901, 0.5599, 0.5647], ["Si", "1a", 0.2516, 0.7503, 0.7496], ["Si", "1a", 0.2558, 0.2512, 0.0017], ["Si", "1a", 0.3173, 0.9346, 0.4436], ["Si", "1a", 0.3197, 0.4359, 0.189], ["Si", "1a", 0.3789, 0.1247, 0.6286], ["Si", "1a", 0.4431, 0.3147, 0.3156], ["Si", "1a", 0.4449, 0.8107, 0.0662], ["Si", "1a", 0.5025, 0.9987, 0.7522], ["Si", "1a", 0.5033, 0.4998, 0.5024], ["Si", "1a", 0.5612, 0.1819, 0.9396], ["Si", "1a", 0.566, 0.6866, 0.1912], ["Si", "1a", 0.6273, 0.3732, 0.626], ["Si", "1a", 0.6268, 0.8721, 0.3786], ["Si", "1a", 0.6854, 0.0616, 0.0664], ["Si", "1a", 0.6932, 0.5614, 0.8108], ["Si", "1a", 0.7492, 0.2452, 0.2538], ["Si", "1a", 0.7527, 0.7488, 0.5031], ["Si", "1a", 0.8139, 0.937, 0.6888], ["Si", "1a", 0.8719, 0.123, 0.3798], ["Si", "1a", 0.8734, 0.6217, 0.1282], ["Si", "1a", 0.9395, 0.8102, 0.8105], ["Si", "1a", 0.9394, 0.3113, 0.5655]], "relaxed_in": "r²SCAN", "starting_structure": "a calculated one from the Open Quantum Materials Database"}, "ground_state": {"method": "r²SCAN", "program": "dft", "energy_above_hull_meV_per_atom": 5, "magnetic_order": "none"}, "notes_on_the_results": {"notes": ["Of the sites that DFT relaxed, the cheapest is Ge2.", "Relaxing moves the nearest atoms: 4 Si by 0.03 to 2.06 Å inwards. One Si atom moves into the empty site and leaves its own, so the defect is an antisite beside a vacancy of Si. The distances that shorten by 0.4 Å or more, to under 3.6 Å, are 3 Si–Si from 3.90 to 2.40 Å.", "Some of its spins oppose each other, with up to 0.2 μB on one atom. The crystal's gap in r²SCAN is 0.75 eV, and the vacancy leaves 2.0 empty states in it, about 0.5 eV above the valence band. Further empty levels lie down to about 0.2 eV under the conduction band, and its filled levels lie in the valence band or near it, so any electrons that it frees lie that low, which doesn't rule out a deep donor.", "A learned potential (PET-OMat) gave DFT its first guesses, and found no other low minimum by pushing the atoms around this vacancy. Also relaxed: Ge6 from a pushed guess, at the same energy (its largest move is Si's 2.18 Å and its shortest new contact is Si–Si at 2.35 Å); Ge3 from the undistorted crystal, 0.03 eV higher (its largest move is Ge's 0.43 Å and its shortest new contact is Ge–Si at 3.08 Å); Ge3 from its first guess, 0.08 eV higher (its largest move is Si's 0.44 Å and its shortest new contact is Ge–Si at 3.05 Å); Ge1 from the undistorted crystal, 0.21 eV higher; Ge1 from its first guess, 0.26 eV higher; Ge5 from its first guess, 0.29 eV higher; Ge4, 0.31 eV higher; Ge6 from its first guess, 0.36 eV higher; Ge2 from the undistorted crystal, 0.37 eV higher; Ge5 from the undistorted crystal, 0.47 eV higher.", "The crystal lies above a mixture that has elemental Ge, so Ge's chemical potential in it may be above the element's, which would raise the energy by as much.", "The remaining notes are on the crystal's structure and ground state.", "At its size, the gap in r²SCAN is typically 20 to 40% too narrow, by our tests, and can be under half the real one."]}, "run_times": {"this_property": ["The learned potential PET-OMat, relaxations of a supercell with a vacancy (95 atoms, 6 defect positions): 3.2 min on 16 vCPUs (AMD EPYC).", "r²SCAN relaxation in a fixed cell, 18 runs (8 k-points): from 47 s (95 atoms, 8 steps) to 4.0 min (95 atoms, spin-polarised, 10 steps) on 16 vCPUs (AMD EPYC), summing to 32 min.", "r²SCAN single point, 38 runs: from 13 s (32 atoms, 24 k-points) to 4.7 min (95 atoms, 3×3×3 k-mesh, spin-polarised) on 16 vCPUs (AMD EPYC), summing to 51 min.", "Together these used 23 vCPU-hours.", "Its runs, timed or not, include those on the perfect crystal, but not any shared ones behind its element's energy."]}}